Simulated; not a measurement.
{"formula": "CoCu7", "space_group": "Fm-3m", "property": "orbital make-up of the electronic states", "method": {"name": "r²SCAN, with Löwdin's projections of the states", "program": "our DFT code", "known_error": "In our tests on 61 crystals, our DFT code and VASP agreed within 0.05 eV on a centre and 1 point on a share nine times in ten, but another choice of orbitals often changes a share by 10 to 60% of itself, and typically moves a centre by 0.1 eV, or by 0.3 for an early metal's d and 0.7 for a metal's p."}, "notes": ["Our DFT code projects the states on free atoms' orbitals, made orthogonal by Löwdin's method, and our own script averages over energy, so counts and shares are approximate.", "A shell's centre is the mean energy of the middle 80% of its filled states, over all its element's atoms, and its marks are the means around their 10% and 90% points. Its count includes its share of the bonds, so a formally empty shell has one too.", "Energies are from the Fermi level, and states are counted down to −12 eV. A shell may have gaps between its marks, so its centre is a mean and needn't be a level. Weight in a distant band can pull a mark far out, and the centre too.", "Densities of states are of both spins, and are converged to about 5%, except beside narrow peaks and in dips. Those at the Fermi level are averaged over about 0.1 eV, so beside a steep edge they take in its tail.", "The remaining notes are on the crystal's structure and ground state.", "r²SCAN puts the magnetic metals Cr, Fe and Co too low in energy beside many of their compounds, so one that has been made can seem unstable, most of all where that element is among its competing phases.", "r²SCAN can give a metal moments that are too large, or that the real one lacks, and can choose the wrong order."], "caution": "Some of these results are doubtful; see the notes after them.", "structure": {"cell": {"a": 7.167}, "sites": [["Co", "4a", 0, 0, 0], ["Cu", "4b", 0.5, 0.5, 0.5], ["Cu", "24d", 0, 0.25, 0.25]], "relaxed_in": "r²SCAN", "starting_structure": "a calculated one from the Alexandria database"}, "values": {"filled_shells": {"Co 3d": {"electrons_per_atom": 7.8, "centre_eV": -2.54, "lower_mark_eV": -4.7, "upper_mark_eV": -0.8}, "Cu 3d": {"electrons_per_atom": 9.8, "centre_eV": -3.01, "lower_mark_eV": -4.6, "upper_mark_eV": -1.7}}, "states_at_the_fermi_level_per_eV_per_atom": 0.31, "mean_states_per_eV_per_atom_in_ranges_from_the_fermi_level": {"−1.5 to 0 eV": 0.59, "−0.3 to 0 eV": 0.36, "0 to 0.3 eV": 0.3, "0 to 1.5 eV": 0.35}, "shares_at_the_fermi_level_percent": {"Cu 3d": 27, "Co 3d": 22, "the rest": 50}, "states_at_the_fermi_level_per_eV_per_atom_of_its_element": {"Co 3d": 0.55, "Cu 3d": 0.099}}, "ground_state": {"method": "r²SCAN", "program": "our DFT code", "energy_above_hull_meV_per_atom": 66, "magnetic_order": "antiferromagnetic"}, "notes_on_the_results": {"notes": ["Within 1.5 eV of the Fermi level the density of states, per eV and atom and averaged over about 0.1 eV, is highest (1.14) at the lower end of that range. Within 1.5 eV of the Fermi level it is lowest (0.28) at +1.40 eV.", "The rest of the states lies in shells that aren't named, such as most elements' outer s, or in no orbital, as between the atoms. At the Fermi level it is so large that the named shells are a poor description. Most metals' empty p shells aren't projected on, so their neighbours' counts and shares take in part of that weight."]}, "run_times": {"this_property": ["Our DFT code, r²SCAN single point with density of states (16 atoms, 245 k-points, 1,521-point k-mesh for the density of states, spin-polarised): 47 s on 16 vCPUs (Intel Xeon)."]}}